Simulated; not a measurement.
{"formula": "EuMgSi", "space_group": "Pnma", "property": "vacancy", "of": {"defect": "Eu vacancy", "charge": 0}, "method": {"name": "r²SCAN supercell, relaxed in a fixed cell", "program": "dft", "known_error": "In 25 pure metals the vacancy's energy was 0.3 eV from the measured one on average and up to 1.1 eV off; no alloy or metallic compound was checked, and of magnetic compounds only two oxides, whose O vacancies were 0.3 and 0.9 eV too high."}, "notes": ["It is in a ferromagnetic supercell of 48 atoms that repeats every 11.3 Å.", "Without a U, a semilocal functional misjudges the 4f shell of Eu. So a vacancy that changes the number of 4f electrons may be 1 eV or more off, and in an oxide one that adds to them is probably too cheap.", "In the compound the chemical potential of Eu is at most its element's, and wherever it is lower, the vacancy costs less by as much.", "The remaining notes are on the crystal's structure and ground state.", "r²SCAN puts Eu's filled 4f levels too high, which narrows the gap of a compound of divalent Eu or closes it, and its volume can be 5% too small.", "r²SCAN can choose the wrong magnetic order in a metal."], "values": {"formation_energy_with_its_atom_put_in_its_element_eV": 2.45, "the_same_with_no_atom_moved_eV": 2.86, "element_as": "distorted bcc Eu (space group Cmme, antiferromagnetic in r²SCAN)", "change_of_net_moment_muB": -8.9}, "structure": {"cell": {"a": 7.571, "b": 4.487, "c": 8.391}, "sites": [["Eu", "4c", 0.017, 0.25, 0.1834], ["Mg", "4c", 0.1459, 0.25, 0.5646], ["Si", "4c", 0.2761, 0.25, 0.8887]], "relaxed_in": "r²SCAN", "starting_structure": "a calculated one from the Materials Project"}, "ground_state": {"method": "r²SCAN", "program": "dft", "energy_above_hull_meV_per_atom": 0, "magnetic_order": "ferromagnetic"}, "notes_on_the_results": {"notes": ["Relaxing moves the nearest atoms: 5 Si by 0.11 Å outwards; 6 Mg by 0.06 to 0.22 Å inwards.", "A learned potential (PET-OMat) gave DFT its first guess, and found no other low minimum by pushing the atoms around this vacancy."]}, "run_times": {"this_property": ["The learned potential PET-OMat, relaxations of a supercell with a vacancy (47 atoms, 1 defect position): 23 s on 16 vCPUs (AMD EPYC).", "r²SCAN relaxation in a fixed cell, 2 runs (16 k-points, spin-polarised, 4 steps): 84 s (47 atoms) and 90 s (48 atoms) on 16 vCPUs (AMD EPYC).", "r²SCAN single point, 3 runs (spin-polarised): from 27 s (12 atoms, 500 k-points) to 4.0 min (47 atoms, 5×5×5 k-mesh) on 16 vCPUs (AMD EPYC), summing to 5.8 min.", "r²SCAN single point (12 atoms, 64 k-points, spin-polarised): 20 s on 4 vCPUs (AMD EPYC).", "Together these used 2.4 vCPU-hours.", "Its runs, timed or not, include those on the perfect crystal, but not any shared ones behind its element's energy."]}}